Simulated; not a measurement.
{"formula": "Hg2ZnS3", "space_group": "Cmc2_1", "property": "band gap under pressure", "method": {"name": "r²SCAN, from cells of slightly less and more volume with the shape and atoms relaxed, at 0 K", "program": "dft", "known_error": "In our tests of r²SCAN on nine mostly stiff crystals without moments, the gap's dE/d ln V was on average 1.0 eV from the measured one and its dE/dP 7 meV per GPa, though a soft crystal's error per GPa can be many times that."}, "notes": ["The slopes leave out spin–orbit coupling, which can change them."], "caution": "The crystal's structure or ground state is in some doubt; see the notes after the results.", "structure": {"cell": {"a": 12.163, "b": 7.035, "c": 6.626}, "sites": [["Hg", "8b", 0.1621, 0.1712, 0], ["Zn", "4a", 0, 0.3397, 0.4985], ["S", "4a", 0, 0.3579, 0.8524], ["S", "8b", 0.1558, 0.1774, 0.3876]], "relaxed_in": "r²SCAN", "starting_structure": "a calculated one from the Alexandria database"}, "values": {"gap_slope_with_pressure_meV_per_GPa": 32.6, "gap_slope_with_log_volume_eV": -2.1, "least_direct_gap_slope_with_log_volume_eV": -2.1, "hydrostatic_bulk_modulus_GPa": 64.4}, "ground_state": {"method": "r²SCAN", "program": "dft", "energy_above_hull_meV_per_atom": 27, "band_gap_eV": 0.64, "band_gap_with_spin_orbit_eV": 0.62, "magnetic_order": "none"}, "notes_on_the_results": {"notes": ["With 2% less and more volume (steps of 0.02 in ln V), and the shape and atoms relaxed, the pressure changes by +1.35 and −1.23 GPa, which is a bulk modulus of 64.4 GPa. Each 1% of volume changes a by 0.35%, b by 0.32% and c by 0.33%.", "The r²SCAN gap changes by +42 meV when squeezed and by −42 meV when stretched, so dE/d ln V is −2.10 eV and dE/dP is 32.6 meV per GPa.", "The gap stays direct, so the least direct gap has nearly the same slope.", "The remaining notes are on the crystal's structure and ground state.", "Without spin–orbit coupling, a narrow gap in r²SCAN of a compound of Sb, Te, Hg or Tl can be too wide as well as too narrow."]}, "run_times": {"this_property": ["r²SCAN relaxation in a fixed cell, 6 runs (12 atoms, 126 k-points): from 11 s (1 step) to 30 s (4 steps) on 16 vCPUs (AMD EPYC), summing to 1.9 min.", "r²SCAN single point with band energies, 3 runs (12 atoms, 96 k-points, bands at 39 k-points): 57 to 60 s each on 4 vCPUs (AMD EPYC), summing to 2.9 min.", "Together these used 41 vCPU-minutes."]}}